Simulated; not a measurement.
{"material": "amorphous Hf₀.₈Ca₀.₂O₁.₈ on GaN", "family": "amorphous insulators on GaN and silicon carbide", "design": {"channel": "GaN", "host": "Hf", "guest": "Ca", "share": 0.2, "nitrogen": 0}, "what": "band alignment of amorphous Hf₀.₈Ca₀.₂O₁.₈ on GaN(0001)", "method": "The line-up is the mean of 10 stacks in r²SCAN, and the insulator's edges are the median of 6 vibrating cells in dielectric-dependent PBE0. All were quenched with the learned potential PET-MAD. The channel's edges are HSE06's, with spin–orbit coupling. The code is our DFT code, but for the channel's lattice and spin–orbit shift and the permittivity, which are VASP's. The interfaces are abrupt, with no interlayer. A stack has a gap if r²SCAN gives it over 0.3 eV at its one k-point. The others are averaged in, and the barriers are unsound if they are the majority. The optical permittivity is from r²SCAN in VASP.", "check_against_measurements": {"summary": "Barriers for holes were compared with 18 photoemission values from three groups, mostly of simple oxides on GaN. A change of insulator within one group's values was 0.63 eV off, against 1.03 eV for predicting no change, but among the metal oxides alone it was hardly better than predicting no change. Barriers for electrons failed the same check (1.6 eV off, no better than no change), and oxynitrides, the interface's own dipole and the other properties are unchecked.", "properties": {"barrier for holes": {"bar": "missed, with an error in a change of 0.63 eV, where 0.5 was allowed and predicting no change gives 1.03", "least_change_taken_as_resolved": "0.65 eV"}}, "failed": {"barrier for electrons": "an error in a change of 1.63 eV, against a bar of 0.50 and 1.60 for predicting no change"}}, "caveats": ["The hybrid's gaps of these glasses can miss those of real films by about 2 eV either way. Silica's is 9.9 eV against a measured 8.9 (Afanas'ev and Stesmans, 2000), and MgO's barriers on GaN are 2.3 eV for holes and 0.1 for electrons, against a measured 1.2 and 2.8 (Supardan and colleagues, 2019)."], "caution": "Some of these results are doubtful; see the notes after them.", "against_photoemission": "This very pair wasn't compared. In the check's HfO₂ on GaN, the barrier for holes is 0.31 eV above the median of 2 series of measurements (whose values span 1.3 eV). This design may miss by another amount.", "percent_of_stacks_with_a_gap": 100.0, "channel_gap_ev": 3.154, "values": {"electron_barrier_ev": 1.854, "hole_barrier_ev": 1.229, "insulator_gap_ev": 6.237, "density_g_cm3": 7.705, "optical_permittivity": 3.815}, "standard_errors_of_sampling": {"electron_barrier_ev": 0.11, "hole_barrier_ev": 0.11, "insulator_gap_ev": 0.058, "density_g_cm3": 0.148, "optical_permittivity": 0.072}, "definitions": "The barrier for holes is the channel's valence edge less the insulator's, and that for electrons is the insulator's conduction edge less the channel's. By our own rule, the glass's valence edge passes over one filled level for every 20 anions, which in oxides usually puts it 0.2 to 0.7 eV under the highest, and with nitrogen can put it further. Its conduction edge passes over up to as many empty levels that are spread over fewer than ten atoms.", "notes_on_the_results": {"known_limit": "Against 12 measured cases on GaN and SiC, ten of this method's conduction edges were within about 0.8 eV, as often high as low. MgO's was about 3 eV too low, and that of an oxide of Al and Ti 1.5 eV too high. So a change in the barrier for electrons between insulators was no better than predicting none. "}, "run_times": ["r²SCAN and HSE06 on the channel's crystal in our DFT code (4 atoms): 11 s on 16 vCPUs (Intel Xeon).", "melt, quench and vibrations of the glass with PET-MAD, 6 runs (98 atoms): 2,226 to 2,984 s each on 4 vCPUs (AMD EPYC).", "r²SCAN relaxation of the glass in our DFT code, 6 runs (98 atoms): 132 to 1,008 s each on 16 vCPUs (AMD EPYC, Intel Xeon).", "levels of the glass in our DFT code, once with HSE06 and twice with dielectric-dependent PBE0, 6 runs (98 atoms): 414 to 530 s each on 16 vCPUs (AMD EPYC).", "melt and quench of the insulator on the channel with PET-MAD, 10 runs (289 atoms): 1,021 to 2,024 s each on 16 vCPUs (AMD EPYC, Intel Xeon).", "r²SCAN relaxation of the stack in our DFT code, 10 runs (379 atoms): 470 to 674 s each on 16 vCPUs (AMD EPYC, Intel Xeon)."]}